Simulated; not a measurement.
{"what": "the Zr 3d, Al 2p and O 1s XPS lines at a defect", "defect": "a vacancy of O", "place": "0.1 Å into the amorphous Al₂O₃ from interface 1, amorphous ZrO₂ under amorphous Al₂O₃", "stack": "amorphous ZrO₂ on amorphous Al₂O₃", "series": ["XPS lines: the O vacancy in a stack of amorphous ZrO₂ on amorphous Al₂O₃, by its depth at interface 1, amorphous ZrO₂ under amorphous Al₂O₃"], "model": "The clean cell has 250 atoms and is 11.0 × 11.0 Å in the plane. It repeats 12 Å of amorphous ZrO₂ and 11 Å of amorphous Al₂O₃, with no vacuum. The periodic stack has 12 Å of amorphous ZrO₂ and 11 Å of amorphous Al₂O₃, with two abrupt interfaces and no hydrogen. Both glasses were melted and quenched together, with walls to keep their cations from mixing, on the learned potential NEP89, and then annealed on the learned potential PET-MAD, while a restraint kept the layers from polarising along the normal. This one was chosen from 8 that r²SCAN relaxed, by their energies, gaps, built-in fields and odd coordinations. It was made with Hf, of which Zr then replaced all. r²SCAN aged it by keeping whichever of 294 local disturbances lowered it, and relaxed its atoms and its period at a fixed area. The glass rearranged a little on that replacement, with atoms moving by up to 1.3 Å. It is one model of many possible local structures.", "method": "XPS binding energies by ΔSCF in VASP 6.6.1, with plane waves to 420 eV and PAW potentials, in the screened hybrid HSE06, the meta-GGA r²SCAN and the GGA PBEsol, each self-consistent. A binding energy is the total energy with one core electron taken from one atom, less the ground state's, with the atoms held. The valence electrons relax about the hole. The hole is spherical and has no spin, and the other core electrons are frozen, so there are no multiplets, spin–orbit splittings, satellites or widths. The structures were relaxed beforehand in our DFT code's HSE06. The runs have the one k-point (¼, ¼, ¼). The electron leaves the cell, and the hole's periodic images are removed by this study's own solution of Komsa and Pasquarello's model, with the layers' calculated optical permittivities. That leaves a lone hole at its nearest interface, with the thick layer on each side going on for ever, and with any layer of under 8.5 Å between them as it is. No layer has free carriers. The defect has the lowest form that a search found near its site, from starts that were built by rule or proposed by learned potentials. It's named as it was built, and its bonds show what it became. Only a few of the added and near atoms have a hole. Most near ones were picked for a bond to an added atom or for the largest change of their potential in our DFT code, so they aren't typical. Each charge has the spin that a search for lower electronic states found in our DFT code, and keeps it with the hole. Of the charges that stayed at the defect, those given are up to three that HSE06 has lowest as the Fermi level crosses the gap of amorphous ZrO₂, with the one at its top, and the neutral one of a bare O vacancy. None under −4 was tried, and those over +4 only for some impurities and added protons. The defect's own images are removed by that model too, with static permittivities, and its cell is lined up with the clean stack at the far atoms. The PAW files are Al_GW, O and Zr_sv. VASP's warning from BRMIX comes once, as a charged cell's run starts from neutral atoms' densities, and is harmless there. Where mixing didn't settle, a run went on by direct minimisation, and any error from FEXCP is that first try's.", "known_errors": "Against measurements, this study's HSE06 values (r²SCAN's at metals) were off on average by 0.32 eV (28.4%) in 55 shifts of atoms at interfaces or defects (with the right sign in 50 of the 51 of 0.3 eV or more), 0.33 eV (12.1%) in 16 shifts between layers (with the right sign in 16 of the 16 of 0.3 eV or more) and 0.42 eV (42% of a typical shift of 1 eV) in 38 lines counted from another element's or from a metal's Fermi level. Our marks are 25% with nine right signs in ten for each of the first two groups, and 0.5 eV for the third. By those, the first misses. Without GeO₂'s values, whose miss led us to change Ge's PAW file, the first group was 0.29 eV (26.6%) off, and the first misses. 49 more measured values have no calculated one. A measured peak's assignment to a bonding is itself often inferred, and some were measured on another shell, as Ga's and Ge's 3d. Of the shifts in the first two groups, O's 12 were 0.50 eV (32.1%) off. As a test of the frozen core, HSE06's shifts between gas molecules were set against all-electron ΔSCF in PySCF: Zr 3d was, in one shift, 0.09 eV (4%) too large; Al 2p was, on average over 2 shifts, 0.15 eV (12%) off; O 1s was, on average over 15 shifts, 0.02 eV (1%) off. In r²SCAN, a cell of twice the area moved six shifts in three clean stacks by up to 0.04 eV (4% of a shift of 1 eV), and a 4 × 4 mesh of k-points by up to 0.01. A shift between two layers includes this model's interface dipole. Its error can only be judged from the band offsets, which have the functional's own error too. Over this study's defects the size checks average 0.02, 0.03 and 0.07 eV at charges 0, ±1 and ±2 (about 9, 3 and 6% of the initial-state changes), though far-reaching forms have none. At ±3 and ±4, where few have one, the correction for the defect's images averages 0.4 eV (25%). No higher charge has one, so those are the least sure. ", "notes": ["With the defect in charge +2, the defect has rebonded, and left the site at which it was built; O50 lies 2.3 Å from its own site in the clean stack; O50 has moved onto the site of O221; 7 bonds beyond the defect's own atoms have formed or broken, so the changes include a rearrangement of the stack.", "With the defect in charge +1, the defect has rebonded, and left the site at which it was built; O50 lies 2.4 Å from its own site in the clean stack; O50 has moved onto the site of O221.", "An unpaired electron splits the lines of the atoms that it lies on, and the values are of the mean.", "No value is given where the hole moves an electron from one of the defect's orbitals to another, which sudden photoemission need not do. That is so in HSE06, r²SCAN and PBEsol for Zr2 in charge +1."], "conventions": "A shift is positive where the binding energy is higher, and counts from a layer's mean line in the clean stack: Zr 3d and O 1s from that of the amorphous ZrO₂ and Al 2p from that of the amorphous Al₂O₃. A mean line is that of the layer's regular inner atoms, with their mean initial state and the mean screening of up to three of them. A shift's initial-state part is that of the core's Kohn–Sham level in the ground state, and its final-state part is the rest, which comes from how the hole is screened. Each binding energy is calculated as a difference from the same line in a gas, and put on an absolute scale by the measured Al 2p at 79.33 eV in Al(C₅H₇O₂)₃ (as given in Schaaf, Lawrence Berkeley Laboratory preprint LBL-4176, 1975, on an old scale that is probably about 0.2 eV low) and O 1s at 539.9 eV in H₂O (as given in Huang, J. Chem. Theory Comput., 20, 7990, 2024). A shift uses no measured value. The valence edge of amorphous ZrO₂ is its bulk's, at the layer's middle in the clean stack, in each functional's own bands, and a crystal's includes spin–orbit coupling. Its distance from this cell's last filled level is our DFT code's, with r²SCAN's for PBEsol. A measurement from the Fermi level is higher by that level's height over the edge. An IAO charge is an atom's charge in our DFT code's intrinsic atomic orbitals, in HSE06, without the hole. Atoms keep their numbers in the clean stack. A depth counts from the plane that divides two layers, which an interface's own atoms can lie on either side of. Interface 1 is amorphous ZrO₂ under amorphous Al₂O₃. Interface 2 is amorphous ZrO₂ over amorphous Al₂O₃. Added atoms follow the last. A change is an atom's binding energy with the defect, less its own in the clean stack. Places in Å count from the defect's centre, with z across the layers. In the model of the images the defect is three Gaussian charges of either sign, at that centre and 4 Å above and below it, which add up to its own and are fitted to the far atoms' levels. A size check is what a cell of twice the area, relaxed again, would add to a line's initial-state part, going by the potential at that atom in our DFT code's HSE06. The values don't include it.", "mean_lines_of_the_clean_stack": [{"line": "Zr 3d", "layer": "amorphous ZrO₂", "inner_atoms": 21, "of_which_a_hole_counts_in_the_mean": 3, "shift_eV": "the zero", "Zr 3d binding energy from the valence edge of amorphous ZrO₂, less that of gaseous ZrF₄ from the vacuum, eV": {"HSE06": -11.94, "r²SCAN": -11.14, "PBEsol": -10.84}, "standard_deviation_of_their_initial_state_shifts_in_PBEsol_eV": 0.17, "slope_of_the_layer's_initial_state_shifts_along_z_in_PBEsol_eV_per_nm": -0.05, "part of the line that is screening by the other layers, in the continuum model, eV": 0.04}, {"line": "O 1s", "layer": "amorphous ZrO₂", "inner_atoms": 39, "of_which_a_hole_counts_in_the_mean": 3, "shift_eV": "the zero", "O 1s binding energy from the valence edge of amorphous ZrO₂, eV": {"HSE06": 527.23, "r²SCAN": 527.95, "PBEsol": 528.38}, "standard_deviation_of_their_initial_state_shifts_in_PBEsol_eV": 0.19, "slope_of_the_layer's_initial_state_shifts_along_z_in_PBEsol_eV_per_nm": -0.05, "part of the line that is screening by the other layers, in the continuum model, eV": 0.04}, {"line": "Al 2p", "layer": "amorphous Al₂O₃", "inner_atoms": 23, "of_which_a_hole_counts_in_the_mean": 3, "shift_eV": "the zero", "Al 2p binding energy from the valence edge of amorphous ZrO₂, eV": {"HSE06": 71.8, "r²SCAN": 72.52, "PBEsol": 72.81}, "standard_deviation_of_their_initial_state_shifts_in_PBEsol_eV": 0.24, "slope_of_the_layer's_initial_state_shifts_along_z_in_PBEsol_eV_per_nm": -0.32, "part of the line that is screening by the other layers, in the continuum model, eV": -0.06}, {"line": "O 1s", "layer": "amorphous Al₂O₃", "inner_atoms": 39, "of_which_a_hole_counts_in_the_mean": 3, "shift_eV": {"HSE06": 0.86, "r²SCAN": 0.94, "PBEsol": 0.85}, "O 1s binding energy from the valence edge of amorphous ZrO₂, eV": {"HSE06": 528.09, "r²SCAN": 528.88, "PBEsol": 529.23}, "standard_deviation_of_their_initial_state_shifts_in_PBEsol_eV": 0.44, "slope_of_the_layer's_initial_state_shifts_along_z_in_PBEsol_eV_per_nm": -0.32, "part of the line that is screening by the other layers, in the continuum model, eV": -0.08}], "the_same_atoms_in_the_clean_stack": [{"atom": "Zr2", "place": "1.0 Å into the amorphous ZrO₂ from interface 1", "bonds_angstrom": {"O48": 2.006, "O210": 2.042, "O226": 2.088, "O221": 2.144, "O247": 2.15, "O50": 2.317}, "iao_charge": 1.62, "Zr 3d shift, eV": {"HSE06": 0.06, "r²SCAN": 0.05, "PBEsol": 0.03}, "parts_of_PBEsol's_shift_eV": {"initial_state": -0.06, "final_state": 0.09}}, {"atom": "Al123", "place": "1.7 Å into the amorphous Al₂O₃ from interface 1", "bonds_angstrom": {"O221": 1.811, "O100": 1.821, "O188": 1.823, "O116": 1.972, "O201": 2.005}, "iao_charge": 1.26, "Al 2p shift, eV": {"HSE06": 0.1, "r²SCAN": 0.08, "PBEsol": 0.06}, "parts_of_PBEsol's_shift_eV": {"initial_state": 0.28, "final_state": -0.22}}, {"atom": "O50", "place": "1.8 Å into the amorphous ZrO₂ from interface 1", "bonds_angstrom": {"Zr15": 2.083, "Zr17": 2.132, "Zr2": 2.317, "Zr40": 2.73}, "iao_charge": -0.82, "O 1s shift, eV": {"HSE06": -0.54, "r²SCAN": -0.55, "PBEsol": -0.52}, "parts_of_PBEsol's_shift_eV": {"initial_state": -0.45, "final_state": -0.07}}], "with_the_defect": [{"charge": "+2", "net_spin_moment_mu_B": 0, "Fermi levels at which our DFT code's HSE06 has it lowest of the charges that stayed at the defect, in eV over the valence edge of amorphous ZrO₂ where that layer comes nearest, in a gap of 5.06 eV": [0.0, 4.5], "place": "0.1 Å into the amorphous Al₂O₃ from interface 1", "new_bonds_angstrom": {"Zr9–O237": 2.26, "Zr22–O53": 2.47, "Zr40–O111": 2.65, "O50–Al123": 1.86}, "broken_bonds_angstrom": {"Zr17–O50": 3.31, "Zr36–O237": 3.09, "Zr40–O50": 4.63, "O86–Al161": 2.73}, "atoms_with_a_hole": [{"atom": "Zr2", "which": "2.2 Å from the defect's centre", "place": "1.0 Å into the amorphous ZrO₂ from interface 1", "bonds_angstrom": {"O48": 1.981, "O210": 2.037, "O226": 2.041, "O247": 2.042, "O50": 2.142}, "iao_charge": 1.64, "Zr 3d shift, eV": {"HSE06": 0.7, "r²SCAN": 0.65, "PBEsol": 0.6}, "parts_of_PBEsol's_shift_eV": {"initial_state": 0.45, "final_state": 0.15}, "change_eV": {"HSE06": 0.64, "r²SCAN": 0.6, "PBEsol": 0.57}, "parts_of_PBEsol's_change_eV": {"initial_state": 0.51, "final_state": 0.06}}, {"atom": "Al123", "which": "1.8 Å from the defect's centre", "place": "1.7 Å into the amorphous Al₂O₃ from interface 1", "bonds_angstrom": {"O188": 1.828, "O100": 1.83, "O50": 1.86, "O116": 1.931, "O201": 2.031}, "iao_charge": 1.27, "Al 2p shift, eV": {"HSE06": 0.87, "r²SCAN": 0.82, "PBEsol": 0.76}, "parts_of_PBEsol's_shift_eV": {"initial_state": 0.99, "final_state": -0.23}, "change_eV": {"HSE06": 0.77, "r²SCAN": 0.74, "PBEsol": 0.7}, "parts_of_PBEsol's_change_eV": {"initial_state": 0.7, "final_state": 0.0}}, {"atom": "O50", "which": "0.3 Å from the defect's centre", "place": "0.1 Å into the amorphous ZrO₂ from interface 1", "bonds_angstrom": {"Al123": 1.86, "Zr15": 2.091, "Zr2": 2.142}, "bond_angles_degrees": [101, 116, 142], "iao_charge": -0.84, "O 1s shift, eV": {"HSE06": 1.12, "r²SCAN": 1.07, "PBEsol": 0.97}, "parts_of_PBEsol's_shift_eV": {"initial_state": 0.66, "final_state": 0.31}, "change_eV": {"HSE06": 1.66, "r²SCAN": 1.62, "PBEsol": 1.49}, "parts_of_PBEsol's_change_eV": {"initial_state": 1.11, "final_state": 0.38}}], "near_atoms_angstrom": {"O50": [-0.17, 0.2, -0.21], "Al123": [-0.52, 0.67, 1.56], "Zr2": [1.44, 1.26, -1.13], "Zr15": [-1.02, -0.77, -1.85], "O116": [1.11, -0.05, 2.31], "O201": [-2.2, 1.56, 0.85], "O226": [0.73, 0.28, -2.78], "O245": [-2.51, -1.12, 1.01], "O100": [0.29, 2.29, 1.83], "O247": [3.0, 0.6, 0.01], "O210": [0.17, 2.85], "O82": [2.26, -1.77, -1.16], "O188": [-1.3, -0.07, 3.04], "O103": [0.05, -2.27, -2.56], "O208": [-1.04, -3.02, 1.38], "Al131": [3.28, -1.17, 0.08], "Al158": [-3.49, 0.3, 0.66]}, "PBEsol's initial-state changes of the near atoms' lines, with no hole, eV": {"O50 1s": 1.11, "Al123 2p": 0.7, "Zr2 3d": 0.51, "Zr15 3d": 0.54, "O116 1s": 0.62, "O201 1s": 0.76, "O226 1s": 0.74, "O245 1s": 0.37, "O100 1s": 0.54, "O247 1s": 0.56, "O210 1s": 0.66, "O82 1s": 0.31, "O188 1s": 0.36, "O103 1s": 0.58, "O208 1s": 0.31, "Al131 2p": 0.3, "Al158 2p": 0.35}}, {"charge": "+1", "net_spin_moment_mu_B": 1, "hirshfeld_spins_in_dft's_HSE06": {"Zr15": 0.55}, "Fermi levels at which our DFT code's HSE06 has it lowest of the charges that stayed at the defect, in eV over the valence edge of amorphous ZrO₂ where that layer comes nearest, in a gap of 5.06 eV": [4.52, 4.91], "place": "0.1 Å into the amorphous Al₂O₃ from interface 1", "new_bonds_angstrom": {"Zr22–O53": 2.54, "O50–Al123": 1.82}, "broken_bonds_angstrom": {"Zr17–O50": 3.35, "Zr40–O50": 4.6}, "atoms_with_a_hole": [{"atom": "Zr2", "which": "2.2 Å from the defect's centre", "place": "1.0 Å into the amorphous ZrO₂ from interface 1", "bonds_angstrom": {"O48": 1.986, "O226": 2.024, "O210": 2.044, "O247": 2.057, "O50": 2.112}, "iao_charge": 1.61, "size_check_eV": -0.04}, {"atom": "Al123", "which": "1.8 Å from the defect's centre", "place": "1.7 Å into the amorphous Al₂O₃ from interface 1", "bonds_angstrom": {"O100": 1.814, "O50": 1.818, "O188": 1.821, "O116": 1.936, "O201": 2.05}, "iao_charge": 1.27, "Al 2p shift, eV": {"HSE06": 0.5, "r²SCAN": 0.47, "PBEsol": 0.43}, "parts_of_PBEsol's_shift_eV": {"initial_state": 0.69, "final_state": -0.26}, "change_eV": {"HSE06": 0.4, "r²SCAN": 0.39, "PBEsol": 0.37}, "parts_of_PBEsol's_change_eV": {"initial_state": 0.41, "final_state": -0.04}, "size_check_eV": 0.01}, {"atom": "O50", "which": "0.2 Å from the defect's centre", "place": "at interface 1", "bonds_angstrom": {"Al123": 1.818, "Zr15": 2.09, "Zr2": 2.112}, "bond_angles_degrees": [101, 119, 136], "iao_charge": -0.83, "O 1s shift, eV": {"HSE06": 0.76, "r²SCAN": 0.75, "PBEsol": 0.71}, "parts_of_PBEsol's_shift_eV": {"initial_state": 0.43, "final_state": 0.28}, "change_eV": {"HSE06": 1.3, "r²SCAN": 1.3, "PBEsol": 1.23}, "parts_of_PBEsol's_change_eV": {"initial_state": 0.88, "final_state": 0.35}, "size_check_eV": -0.01}], "near_atoms_angstrom": {"O50": [-0.08, 0.21, -0.11], "Al123": [-0.49, 1.6], "Zr15": [-1.13, -0.65, -1.7], "Zr2": [1.42, 1.27, -1.13], "O116": [1.13, -0.01, 2.37], "O201": [-2.18, 1.57, 0.83], "O226": [0.26, -2.75], "O245": [-2.48, -1.1, 0.95], "O100": [0.29, 2.31, 1.88], "O247": [3.02, 0.62, -0.01], "O82": [2.27, -1.79, -1.16], "O210": [0.22, 2.92, -1.06], "O188": [-1.3, -0.08, 3.03], "O103": [-0.02, -2.27, -2.56], "O208": [-1.06, -3.03, 1.36], "Al131": [3.3, -1.15, 0.06], "Al158": [-3.48, 0.33, 0.64]}, "PBEsol's initial-state changes of the near atoms' lines, with no hole, eV": {"O50 1s": 0.88, "Al123 2p": 0.41, "Zr15 3d": -0.08, "Zr2 3d": 0.25, "O116 1s": 0.41, "O201 1s": 0.52, "O226 1s": 0.54, "O245 1s": 0.36, "O100 1s": 0.3, "O247 1s": 0.39, "O82 1s": 0.16, "O210 1s": 0.47, "O188 1s": 0.26, "O103 1s": 0.17, "O208 1s": 0.18, "Al131 2p": 0.17, "Al158 2p": 0.27}}, {"charge": "0", "net_spin_moment_mu_B": 0, "Fermi levels at which our DFT code's HSE06 has it lowest of the charges that stayed at the defect, in eV over the valence edge of amorphous ZrO₂ where that layer comes nearest, in a gap of 5.06 eV": "none", "place": "0.1 Å into the amorphous Al₂O₃ from interface 1", "broken_bonds_angstrom": {"Zr40–O50": 3.08, "Al123–O201": 2.34}, "atoms_with_a_hole": [{"atom": "Zr2", "which": "2.1 Å from the defect's centre", "place": "1.0 Å into the amorphous ZrO₂ from interface 1", "bonds_angstrom": {"O48": 2.011, "O210": 2.04, "O226": 2.099, "O50": 2.186, "O247": 2.188, "Al123": 3.151}, "iao_charge": 1.48, "Zr 3d shift, eV": {"HSE06": -0.6, "r²SCAN": -0.56, "PBEsol": -0.48}, "parts_of_PBEsol's_shift_eV": {"initial_state": -0.16, "final_state": -0.32}, "change_eV": {"HSE06": -0.67, "r²SCAN": -0.61, "PBEsol": -0.51}, "parts_of_PBEsol's_change_eV": {"initial_state": -0.09, "final_state": -0.42}, "size_check_eV": -0.01}, {"atom": "Al123", "which": "1.7 Å from the defect's centre", "place": "1.6 Å into the amorphous Al₂O₃ from interface 1", "bonds_angstrom": {"O188": 1.862, "O100": 1.865, "O116": 1.891, "Zr2": 3.151}, "iao_charge": 0.7, "Al 2p shift, eV": {"HSE06": -1.13, "r²SCAN": -1.2, "PBEsol": -1.06}, "parts_of_PBEsol's_shift_eV": {"initial_state": -0.03, "final_state": -1.03}, "change_eV": {"HSE06": -1.23, "r²SCAN": -1.28, "PBEsol": -1.11}, "parts_of_PBEsol's_change_eV": {"initial_state": -0.31, "final_state": -0.8}, "size_check_eV": -0.02}, {"atom": "O50", "which": "2.3 Å from the defect's centre", "place": "1.5 Å into the amorphous ZrO₂ from interface 1", "bonds_angstrom": {"Zr15": 2.026, "Zr17": 2.117, "Zr2": 2.186}, "bond_angles_degrees": [97, 103, 140], "iao_charge": -0.77, "O 1s shift, eV": {"HSE06": -0.39, "r²SCAN": -0.4, "PBEsol": -0.35}, "parts_of_PBEsol's_shift_eV": {"initial_state": -0.26, "final_state": -0.09}, "change_eV": {"HSE06": 0.15, "r²SCAN": 0.15, "PBEsol": 0.17}, "parts_of_PBEsol's_change_eV": {"initial_state": 0.19, "final_state": -0.02}, "size_check_eV": 0.0}], "near_atoms_angstrom": {"Al123": [-0.34, 1.55], "Zr2": [1.16, 1.42, -1.09], "Zr15": [-1.15, -0.63, -1.77], "O50": [-0.96, 1.39, -1.63], "O116": [1.19, -0.05, 2.48], "O226": [0.81, 0.18, -2.75], "O201": [-2.29, 1.64, 0.82], "O247": [2.9, 0.67, 0.0], "O245": [-2.58, -1.12, 0.99], "O100": [2.27, 1.94], "O82": [2.3, -1.85, -1.13], "O188": [-1.26, -0.11, 3.02], "O103": [-0.02, -2.28, -2.46], "O210": [3.27, -0.8], "Al131": [3.25, -1.06, 0.07], "O208": [-1.07, -3.03, 1.35], "Zr17": [-1.75, 3.01, -0.53]}, "PBEsol's initial-state changes of the near atoms' lines, with no hole, eV": {"Al123 2p": -0.31, "Zr2 3d": -0.09, "Zr15 3d": 0.03, "O50 1s": 0.19, "O116 1s": 0.07, "O226 1s": 0.06, "O201 1s": -0.25, "O247 1s": -0.1, "O245 1s": 0.02, "O100 1s": -0.03, "O82 1s": -0.01, "O188 1s": -0.16, "O103 1s": 0.02, "O210 1s": -0.02, "Al131 2p": -0.05, "O208 1s": 0.0, "Zr17 3d": -0.21}}, {"charge": "−1", "net_spin_moment_mu_B": 1, "hirshfeld_spins_in_dft's_HSE06": {"Zr2": 0.44, "Zr15": 0.34}, "Fermi levels at which our DFT code's HSE06 has it lowest of the charges that stayed at the defect, in eV over the valence edge of amorphous ZrO₂ where that layer comes nearest, in a gap of 5.06 eV": [4.92, 5.06], "place": "0.1 Å into the amorphous Al₂O₃ from interface 1", "broken_bonds_angstrom": {"Zr40–O50": 3.1, "Al123–O201": 2.4}, "atoms_with_a_hole": [{"atom": "Zr2", "which": "2.0 Å from the defect's centre", "place": "0.9 Å into the amorphous ZrO₂ from interface 1", "bonds_angstrom": {"O210": 2.088, "O48": 2.117, "O50": 2.175, "O247": 2.196, "O226": 2.221, "Al123": 3.033}, "iao_charge": 1.3, "Zr 3d shift, eV": {"HSE06": -1.95, "r²SCAN": -1.72, "PBEsol": -1.46}, "parts_of_PBEsol's_shift_eV": {"initial_state": -0.82, "final_state": -0.64}, "change_eV": {"HSE06": -2.01, "r²SCAN": -1.77, "PBEsol": -1.49}, "parts_of_PBEsol's_change_eV": {"initial_state": -0.76, "final_state": -0.73}, "size_check_eV": 0.01}, {"atom": "Al123", "which": "1.7 Å from the defect's centre", "place": "1.7 Å into the amorphous Al₂O₃ from interface 1", "bonds_angstrom": {"O100": 1.865, "O188": 1.873, "O116": 1.9, "Zr2": 3.033}, "iao_charge": 0.67, "Al 2p shift, eV": {"HSE06": -1.5, "r²SCAN": -1.54, "PBEsol": -1.36}, "parts_of_PBEsol's_shift_eV": {"initial_state": -0.39, "final_state": -0.97}, "change_eV": {"HSE06": -1.59, "r²SCAN": -1.63, "PBEsol": -1.42}, "parts_of_PBEsol's_change_eV": {"initial_state": -0.68, "final_state": -0.74}, "size_check_eV": -0.02}, {"atom": "O50", "which": "2.4 Å from the defect's centre", "place": "1.5 Å into the amorphous ZrO₂ from interface 1", "bonds_angstrom": {"Zr15": 2.012, "Zr17": 2.097, "Zr2": 2.175}, "bond_angles_degrees": [92, 102, 143], "iao_charge": -0.75, "O 1s shift, eV": {"HSE06": -0.63, "r²SCAN": -0.61, "PBEsol": -0.51}, "parts_of_PBEsol's_shift_eV": {"initial_state": -0.46, "final_state": -0.05}, "change_eV": {"HSE06": -0.09, "r²SCAN": -0.06, "PBEsol": 0.0}, "parts_of_PBEsol's_change_eV": {"initial_state": -0.01, "final_state": 0.01}, "size_check_eV": 0.0}], "near_atoms_angstrom": {"Al123": [-0.34, 0.6, 1.56], "Zr2": [1.07, 1.32, -1.02], "Zr15": [-1.06, -0.64, -1.8], "O50": [-1.01, 1.37, -1.64], "O116": [1.18, -0.03, 2.52], "O247": [2.88, 0.65, 0.03], "O226": [0.78, 0.18, -2.9], "O201": [-2.38, 1.66, 0.86], "O245": [-2.64, -1.13, 1.02], "O100": [0.26, 2.3, 2.05], "O82": [2.29, -1.82, -1.14], "O188": [-1.27, -0.1, 3.03], "O210": [0.32, 3.26, -0.79], "Al131": [3.24, -1.07, 0.07], "O103": [0.03, -2.33, -2.51], "O208": [-1.09, -3.02, 1.35], "Zr17": [-1.76, 2.97, -0.51]}, "PBEsol's initial-state changes of the near atoms' lines, with no hole, eV": {"Al123 2p": -0.68, "Zr2 3d": -0.76, "Zr15 3d": -0.76, "O50 1s": -0.01, "O116 1s": -0.1, "O247 1s": -0.31, "O226 1s": -0.22, "O201 1s": -0.59, "O245 1s": -0.25, "O100 1s": -0.31, "O82 1s": -0.14, "O188 1s": -0.34, "O210 1s": -0.28, "Al131 2p": -0.2, "O103 1s": -0.16, "O208 1s": -0.17, "Zr17 3d": -0.52}}], "agreement_of_the_functionals_on_the_changes": {"margin": 0.1, "all methods": {"on_each_atom's_sign": {"agree": 10, "disagree": 0, "too_close_to_tell": 1}, "on_each_pair's_order": {"agree": 54, "disagree": 0, "too_close_to_tell": 1}}, "r²SCAN against HSE06": {"on_each_atom's_sign": {"agree": 10, "disagree": 0, "too_close_to_tell": 1}, "on_each_pair's_order": {"agree": 55, "disagree": 0}, "mean_difference": 0.0109, "mean_absolute_difference_as_percent_of_the_mean_size": 5.1, "mean_absolute_difference_in_changes_between_atoms_as_percent_of_their_mean_size": 5.6}, "PBEsol against HSE06": {"on_each_atom's_sign": {"agree": 10, "disagree": 0, "too_close_to_tell": 1}, "on_each_pair's_order": {"agree": 54, "disagree": 0, "too_close_to_tell": 1}, "mean_difference": 0.0609, "mean_absolute_difference_as_percent_of_the_mean_size": 14.2, "mean_absolute_difference_in_changes_between_atoms_as_percent_of_their_mean_size": 14.4}}, "median minutes for one hole on 32 CPUs, with each functional starting from the last one's orbitals": {"PBEsol": 3.1, "r²SCAN": 3.8, "HSE06": 26.9}, "run_times": ["single points of the ground state in VASP, in PBEsol, then r²SCAN, then HSE06, 5 runs (249 to 250 atoms): 1,904 to 8,433 s each on 32 vCPUs (AMD EPYC, Intel Xeon).", "single points with a core hole in VASP, in PBEsol, then r²SCAN, then HSE06, 27 runs (249 to 250 atoms): 1,366 to 5,710 s each on 32 vCPUs (AMD EPYC, Intel Xeon).", "single points with a core hole in VASP, in PBEsol, then r²SCAN, 2 runs (249 atoms): 524 to 591 s each on 32 vCPUs (AMD EPYC)."]}